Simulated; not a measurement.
{"formula": "HfTiNb14", "space_group": "Cmmm", "property": "Bader charges", "method": {"name": "r²SCAN, with Bader's analysis of the density", "program": "our DFT code", "known_error": "In our tests on over 100 crystals, our DFT code's and VASP's mean charges of an element differed by 0.01 e in the median, and by about 0.3 e at most, in perchlorates, where our DFT code's match a calculation with all the electrons."}, "notes": ["Sites are numbered by element in the order of the structure's list, and are given only where an element's atoms differ by 0.05 e or more.", "A Bader charge is not an oxidation state: in a salt it's usually smaller, and in an alloy it also counts how the atoms share the space.", "Our own script averages the atoms' charges, and gives any maximum of the density on a bond between two like atoms of a non-metal or metalloid to those atoms.", "Electrons between the atoms, as in an electride, count as an atom's unless the density has a maximum there.", "The values leave out spin–orbit coupling."], "structure": {"cell": {"a": 6.634, "b": 9.484, "c": 9.253}, "sites": [["Hf", "2a", 0, 0, 0], ["Ti", "2b", 0.5, 0, 0], ["Nb", "2c", 0.5, 0, 0.5], ["Nb", "2d", 0, 0, 0.5], ["Nb", "4e", 0.25, 0.25, 0], ["Nb", "4f", 0.25, 0.25, 0.5], ["Nb", "8n", 0, 0.2502, 0.246], ["Nb", "8o", 0.2532, 0, 0.2597]], "relaxed_in": "r²SCAN", "starting_structure": "a calculated one from the Alexandria database"}, "values": {"mean_charges_e": {"Hf": 0.63, "Ti": 0.91, "Nb": -0.11}, "charges_of_unlike_sites_e": {"Nb1": -0.04, "Nb2": -0.04, "Nb3": -0.36, "Nb4": 0.04, "Nb5": -0.08, "Nb6": -0.13}, "mean_basin_volumes_Å3": {"Hf": 16.9, "Ti": 12.5, "Nb": 18.7}}, "ground_state": {"method": "r²SCAN", "program": "our DFT code", "energy_above_hull_meV_per_atom": 29, "magnetic_order": "none"}, "run_times": {"this_property": ["Our DFT code, r²SCAN single point with Bader charges (16 atoms, 768 k-points): 79 s on 16 vCPUs (Intel Xeon)."]}}